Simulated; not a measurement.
{"formula": "Ba2TmCu3O6", "space_group": "P4/mmm", "property": "band gap and magnetic moments under pressure", "method": {"name": "r²SCAN, from cells of slightly less and more volume with the shape and atoms relaxed, at 0 K", "program": "our DFT code", "known_error": "In our tests of r²SCAN on nine mostly stiff crystals without moments, the gap's dE/d ln V was on average 1.0 eV from the measured one and its dE/dP 7 meV per GPa, though a soft crystal's error per GPa can be many times that, and those tests say nothing of a magnet's slopes; none of those tests used our PAW files with 4f in the core."}, "notes": ["With 4f held in the core, the band edges are those of the other electrons, and the real crystal may have a 4f level between them.", "The remaining notes are on the crystal's structure and ground state.", "Tm is calculated as trivalent, with its 4f electrons held in the core, so their moment and levels are left out. Its PAW file is pslibrary's, regenerated with an added f projector that was set by agreement with VASP.", "Tm's empty 4f level may really lie below the conduction band, and narrow the gap.", "r²SCAN can choose the wrong magnetic order, or give one to a crystal that really has none."], "caution": "The crystal's structure or ground state is in some doubt; see the notes after the results.", "values": {"gap_slope_with_pressure_meV_per_GPa": 53.7, "gap_slope_with_log_volume_eV": -5.16, "least_direct_gap_slope_with_log_volume_eV": -6.6, "log_moment_slope_with_log_volume": 0.03, "hydrostatic_bulk_modulus_GPa": 96.0}, "structure": {"cell": {"a": 3.826, "c": 11.885}, "sites": [["Ba", "2g", 0, 0, 0.3048], ["Tm", "1a", 0, 0, 0], ["Cu", "1d", 0.5, 0.5, 0.5], ["Cu", "2h", 0.5, 0.5, 0.1313], ["O", "2h", 0.5, 0.5, 0.3487], ["O", "4i", 0, 0.5, 0.1171]], "relaxed_in": "r²SCAN", "starting_structure": "a calculated one from the Open Quantum Materials Database"}, "ground_state": {"method": "r²SCAN", "program": "our DFT code", "energy_above_hull_meV_per_atom": 0, "band_gap_eV": 0.21, "magnetic_order_without_4f_moments": "antiferromagnetic"}, "notes_on_the_results": {"notes": ["With 1% less and more volume (steps of 0.01 in ln V), and the shape and atoms relaxed, in the same magnetic order, the pressure changes by +0.98 and −0.94 GPa, which is a bulk modulus of 96.0 GPa. Each 1% of volume changes a by 0.17% and c by 0.66%.", "The r²SCAN gap changes by +54 meV when squeezed and by −49 meV when stretched, so dE/d ln V is −5.16 eV and dE/dP is 53.7 meV per GPa.", "The least direct gap changes by +68 meV when squeezed and by −64 meV when stretched, so its dE/d ln V is −6.60 eV and its dE/dP is 68.8 meV per GPa.", "The integral of the spin density's size, which is 0.11 μB per atom, changes by −0.05% when squeezed and by +0.01% when stretched, so d ln m/d ln V is 0.03.", "The remaining notes are on the crystal's structure and ground state.", "Without a U, the gap in r²SCAN of a compound with moments on an open d shell can be several times too narrow."]}, "run_times": {"this_property": ["Our DFT code, r²SCAN relaxation in a fixed cell, 5 runs (24 atoms, 100 k-points, spin-polarised): from 21 s (1 step) to 82 s (6 steps) on 16 vCPUs (AMD EPYC), summing to 3.2 min.", "Our DFT code, r²SCAN single point with band energies, 3 runs (24 atoms, 100 k-points, spin-polarised): from 33 s (bands at 56 k-points) to 43 s (bands at 59 k-points) on 16 vCPUs (AMD EPYC), summing to 1.9 min.", "Together these used 82 vCPU-minutes."]}}